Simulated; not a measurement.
{"formula": "Hf4TaC5", "space_group": "R-3m", "property": "surface energy and work function", "of": {"face": "(0 0 0 1)", "terminations": ["Hf, with C at 1.32 Å, Hf at 2.68 Å, C at 4.02 Å, Hf at 5.35 Å, C at 6.71 Å and Hf at 8.03 Å beneath it as cut", "C, with Ta at 1.25 Å beneath it as cut"]}, "method": {"name": "r²SCAN on a slab", "program": "dft", "known_error": "In our r²SCAN tests, work functions were 0.2 eV too low on average and up to 0.7 (37 faces of 16 crystals), and five elements' mean surface energies within 21% of measurement; compounds' are untested."}, "notes": ["The surface stress is rough: in our test on one face of a metal, it went from 0.8 to 1.9 N/m with the mesh and the thickness.", "The cut breaks 32.8 Hf–C (2.33 Å) and 32.8 Hf–Ta (3.23 Å) bonds per nm², for the two new faces together.", "The slab's two sides differ, so its energy and stress are their means, and any pair of numbers is in the order of the terminations.", "The slab is bare and stoichiometric. A learned potential (PET-OMat) chose its cut and starting positions, from which r²SCAN relaxed it, with its middle held. A reconstruction may have been missed, and no other thickness was tried.", "The values leave out spin–orbit coupling.", "The remaining notes are on the crystal's structure and ground state.", "Another structure of this formula, one from Alexandria in space group I4/m, lies 9 meV per atom below the crystal."], "structure": {"cell": {"a": 3.252, "c": 39.891}, "sites": [["Hf", "6c", 0, 0, 0.2002], ["Hf", "6c", 0, 0, 0.3993], ["Ta", "3a", 0, 0, 0], ["C", "3b", 0, 0, 0.5], ["C", "6c", 0, 0, 0.099], ["C", "6c", 0, 0, 0.302]], "relaxed_in": "r²SCAN", "starting_structure": "a calculated one, made by putting other elements into a structure from the Materials Project or the Crystallography Open Database and relaxing it with the learned potential PET-OMat", "slab": {"atoms": 10, "thickness_A": 13.3, "surface_cell": {"a": 3.25, "b": 3.25, "gamma": 120.0}}}, "values": {"mean_surface_energy_J_per_m2": 4.89, "work_function_eV": [4.83, 7.02], "mean_tensile_surface_stress_averaged_over_directions_N_per_m": -2.0, "outer_atoms_move_out_from_slab_middle_A": [{"Hf": -0.1}, {"C": -0.27}]}, "ground_state": {"method": "r²SCAN", "program": "dft", "energy_above_hull_meV_per_atom": 12, "magnetic_order": "none"}, "notes_on_the_results": {"notes": ["Another cut of this face gives 4.23 J/m², as the mean of its two sides.", "Another cut of this face gives 4.33 J/m²."]}, "run_times": {"this_property": ["The learned potential PET-OMat, first guess at the structure, which DFT may not use (10 atoms): 7 s on 4 vCPUs (Intel Xeon).", "The learned potential PET-OMat, screening and relaxations of candidate slabs, 3 runs (at most 112 atoms): from 29 s (1 face) to 2.1 min (14 faces) on 16 vCPUs (AMD EPYC), summing to 3.5 min.", "r²SCAN relaxation in a fixed cell, 6 runs (cell with vacuum): from 13 s (10 atoms, 144 k-points, 5 steps) to 3.4 min (80 atoms, 18 k-points, 6 steps) on 16 vCPUs (AMD EPYC), summing to 7.6 min.", "r²SCAN single point, 10 runs: from 18 s (10 atoms, 1,445 k-points) to 3.4 min (80 atoms, 45 k-points, cell with vacuum) on 16 vCPUs, summing to 12 min.", "r²SCAN single point (10 atoms, 289 k-points, cell with vacuum): 15 s on 4 vCPUs (AMD EPYC).", "Together these used 6.2 vCPU-hours.", "These runs were for 6 cuts of its faces together."]}}